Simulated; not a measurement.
{"title": "Diffusion of O through NbO-type WN, as an interstitial", "series": ["Light impurities in NbO-type WN, between the sites", "O in conducting nitrides, between the sites"], "method": "Plane-wave PAW DFT in VASP 6.6.1, in a neutral periodic cell of the ideal crystal, of fixed size, with no spin–orbit coupling. The supercells have no spin, though PBEsol tested the guest's main structures for a moment. The learned potentials PET-MAD-S 1.6 and PET-OMAD-S 1.0 proposed structures and shaped the optimiser's steps, and give none of the values. r²SCAN relaxed them with quicker settings: a coarse 2×2×2 k-mesh, a smearing of 0.2 eV, a cutoff of 400 eV, and softer PAW datasets, some with fewer semicore shells. Those also gave the guest's force constants, by central differences with the host held still. Its final energies are single points at 500 eV, with the recommended or harder datasets, on a 5×5×5 mesh in the coarse mesh's density (Harris's energy), extrapolated from a smearing of 0.1 eV to none. For those each structure was given any symmetry that it had within 0.1 Å, and stretched to those datasets' lattice, which was relaxed at 800 eV. r²SCAN+rVV10, PBEsol and RPBE gave single points at those structures on the coarse mesh, stretched to each one's own lattice (for r²SCAN+rVV10 only to first order, by the pressure), and take r²SCAN's correction for the mesh and its force constants. Each relaxed its own gases and elements.", "search": "Between them the potentials found 38 forms and tried 230 paths. r²SCAN's runs on those that could matter numbered 114 for single points, 1 for relaxations and 17 for searches for saddles. Each new saddle that converged was followed down to its ends. Twenty random cases were searched again, harder and from another seed but with the same potentials. They gave no path that was over 0.02 eV (1%) lower. The guest may push out a host atom that stays near, but the crystal has no other defect. In a real film, grain boundaries are often much faster than the lattice.", "definitions": "A migration barrier is the highest saddle of the lowest path found on which the guest can travel without end in those directions, over its lowest form. Directions are on the conventional cell's three axes. The diffusivity is a lone interstitial's, from harmonic transition-state theory for each hop found, summed over the crystal's network of them. It counts only the guest's own vibrations, and leaves out the host's, tunnelling, recrossing, expansion, melting and changes of phase. The theory fails where a barrier is under a few kT, and an error of 0.1 eV is 0.75 decades at 400 °C. The activation energy and D₀ are those of the tangent to ln D against 1/kT. The permeability is the interstitials' steady flux times a film's thickness, with 1 bar of each named gas on one side and no guest on the other. It assumes a dilute solution, surfaces in equilibrium with the gases, and that no compound of the guest forms, so under a reactive gas it's only a coefficient, to be scaled down to the guest's real activity. A relaxation volume is the defect's swelling of the crystal at a fixed shape: the rise in the cell's pressure times its volume, over the bulk modulus for an even scaling of the perfect crystal. A free crystal's can differ much where the crystal is anisotropic or its atoms shift under pressure, and a small one even in sign. The strain energy is roughly what the even swelling would release, and hasn't been taken off.", "known_errors": "The main method was set against measurements of B, C, N or O in compounds: 1 of its activation energies was off by 8% (0.17 eV too high). That had too few cases for a verdict. Any other quantity here is unchecked. In tests, a still finer mesh moved barriers by up to 0.04 eV (3%) in eight cases, harder datasets at 600 eV by up to 0.01 eV (1%) in six, and a self-consistent density by as much in five. The fine mesh's own correction can be 0.2 eV (about 10%), so the path that the coarse one chose may not be quite the lowest. The cell's size wasn't tested. Relaxation volumes come from the coarse mesh, and were up to 12% off for five interstitials, and probably about 20% for copper's vacancy, though one doubtful test gave 50%. A hop that seemed to lie well under the highest had only one single point, which can miss its top.", "doubts": ["Some of these results are doubtful; see the notes after them."], "host": {"name": "NbO-type WN", "structure": "NbO type, which is rock salt with ordered vacancies on a quarter of both sites", "space_group": "Pm-3m (221)", "r²SCAN lattice constants, Å": [4.107, 4.107, 4.107], "r²SCAN bulk modulus, under a uniform stretch with no relaxation, GPa": 372, "supercell": "96 sites, about 12 Å or more from their images", "formation energy, eV per atom": {"r²SCAN": -0.45, "r²SCAN+rVV10": -0.51, "PBEsol": -0.54, "RPBE": -0.23}, "r²SCAN mean Bader charges, e": {"W": 1.46, "N": -1.46}}, "traps": "In r²SCAN, the N vacancy binds this guest by 3.10 eV. In r²SCAN, the W vacancy binds this guest by 2.36 eV. That vacancy isn't a plain one: with the guest a host atom leaves its site. Such traps lower the effective diffusivity, but not the steady permeation by interstitials.", "values": {"migration barrier in all three dimensions, eV": {"static": {"r²SCAN": 5.87, "r²SCAN+rVV10": 5.85, "PBEsol": 5.53, "RPBE": 5.33}, "with zero-point energies": {"r²SCAN": 5.87, "r²SCAN+rVV10": 5.84, "PBEsol": 5.53, "RPBE": 5.32}}, "agreement": "r²SCAN, r²SCAN+rVV10, PBEsol and RPBE put the lowest static barrier from 5.33 to 5.87 eV, a spread of 9% of r²SCAN's value.", "diffusivity": {"log₁₀ D, with D in m²/s": {"100 °C": {"r²SCAN": -86.2, "r²SCAN+rVV10": -85.8, "PBEsol": -81.6, "RPBE": -78.8}, "400 °C": {"r²SCAN": -50.8, "r²SCAN+rVV10": -50.6, "PBEsol": -48.3, "RPBE": -46.7}, "800 °C": {"r²SCAN": -34.4, "r²SCAN+rVV10": -34.3, "PBEsol": -32.8, "RPBE": -31.9}}, "activation energy at 400 °C, eV": {"r²SCAN": 5.87, "r²SCAN+rVV10": 5.85, "PBEsol": 5.53, "RPBE": 5.33}, "log₁₀ D₀ at 400 °C, with D₀ in m²/s": {"r²SCAN": -6.8, "r²SCAN+rVV10": -6.8, "PBEsol": -6.8, "RPBE": -6.8}}, "log₁₀ of the permeability, in atoms m⁻¹ s⁻¹": {"under O₂": {"100 °C": {"r²SCAN": -32.9, "r²SCAN+rVV10": -30.9, "PBEsol": -31.4, "RPBE": -37.1}, "400 °C": {"r²SCAN": -10.3, "r²SCAN+rVV10": -9.2, "PBEsol": -9.5, "RPBE": -12.7}, "800 °C": {"r²SCAN": 0.2, "r²SCAN+rVV10": 0.9, "PBEsol": 0.7, "RPBE": -1.3}}, "under H₂O and H₂": {"100 °C": {"r²SCAN": -61.2, "r²SCAN+rVV10": -59.2, "PBEsol": -61.7, "RPBE": -63.9}, "400 °C": {"r²SCAN": -24.9, "r²SCAN+rVV10": -23.8, "PBEsol": -25.2, "RPBE": -26.4}, "800 °C": {"r²SCAN": -7.9, "r²SCAN+rVV10": -7.2, "PBEsol": -8.1, "RPBE": -8.8}}}}, "the lowest form, in r²SCAN": {"form": "The guest is on a site of N, 0.01 Å from its centre. An atom of N (2.9 Å from the guest) lies off the sites, or shares one.", "guest's nearest atoms' distances, Å": {"W": [2.11, 2.11, 2.12, 2.12]}, "guest's Bader charge, e": -1.25, "guest's Bader volume, Å³": 10.2, "quanta of the guest's vibrations, meV": [44, 62, 67], "relaxation volume, Å³": 4.1, "strain energy of the fixed cell, eV": 0.02, "atoms around the guest (x y z from it, Å)": "W 2.11 0.00 0.00; W 0.00 2.11 0.00; W 0.18 -2.11 0.00; W -2.11 0.18 0.00; N -2.04 -2.04 0.00; N 0.01 -2.04 -2.04; N -2.04 0.01 -2.04; N 0.01 -2.04 2.04; N -2.04 0.01 2.04; N 2.05 0.01 -2.05; N 0.01 2.05 -2.05; N 2.05 0.01 2.05; N 0.01 2.05 2.05"}, "path": {"about": "These hops can be repeated without end, with any steps between forms that differ by under 0.35 Å, which are taken to have no barrier and aren't listed. Energies here are r²SCAN's with the quicker settings, which can be 0.1 eV or more off, over form A, which is the lowest. A form with no energy wasn't fully relaxed in DFT, and its shape may be a learned potential's. A is in none of these hops, so the barrier includes their forms' height over it, and reaching them from A may cost more.", "forms": {"A": {"energy, eV": 0.0, "form": "The guest is on a site of N, 0.01 Å from its centre. An atom of N (2.9 Å from the guest) lies off the sites, or shares one.", "guest's nearest atoms' distances, Å": {"W": [2.11, 2.11, 2.12, 2.12]}}, "B": {"energy, eV": null, "form": "The guest lies 2.05 Å from the nearest site, which is one of W.", "guest's nearest atoms' distances, Å": {"W": [2.24, 2.25, 2.25, 2.25, 2.25, 2.25], "N": [2.89, 2.89, 2.89, 2.89, 2.89, 2.9, 2.9, 2.9, 2.9, 2.9, 2.9, 2.9]}}, "C": {"energy, eV": null, "form": "The guest lies 1.68 Å from the nearest site, which is one of N.", "guest's nearest atoms' distances, Å": {"W": [1.98, 1.98, 1.98], "N": [2.07, 2.07, 2.07]}}, "D": {"energy, eV": null, "form": "The guest lies 0.95 Å from the nearest site, which is one of N.", "guest's nearest atoms' distances, Å": {"N": [1.44]}}}, "hops": [{"from": "B", "to": "C", "top, eV": null, "note": "No saddle was shown to join these forms. The path is a learned potential's or a straight one, which DFT checked only by single points."}, {"from": "C", "to": "D", "top, eV": null, "note": "No saddle was shown to join these forms. The path is a learned potential's or a straight one, which DFT checked only by single points."}, {"from": "D", "to": "C", "top, eV": null, "note": "No saddle was shown to join these forms. The path is a learned potential's or a straight one, which DFT checked only by single points."}, {"from": "C", "to": "B", "top, eV": null, "note": "No saddle was shown to join these forms. The path is a learned potential's or a straight one, which DFT checked only by single points."}]}, "notes_on_the_results": {"doubts": ["This crystal has empty places, and in the lowest interstitial at least one of its atoms has left its own site, which may take a high barrier. By the quicker settings, the guest in the undisturbed crystal lies about 1.5 eV higher, and would have a higher solution energy, a stronger binding to vacancies and perhaps a lower barrier, by up to that much.", "The hop that limits travel in all three dimensions has no final energy, so that barrier is rougher.", "The barrier rests on a hop that DFT checked only by single points, as no descent from a saddle confirmed it. No path was found without that hop.", "So high a barrier has many rival paths, and may be too high."]}, "run_times": ["a perfect crystal, relaxed in r²SCAN in VASP, 3 runs (1 to 6 atoms): 75 to 415 s each on 32 vCPUs (AMD EPYC).", "a perfect crystal, relaxed in PBEsol in VASP, 2 runs (1 to 6 atoms): 55 to 109 s each on 32 vCPUs (AMD EPYC).", "a perfect crystal, relaxed in RPBE in VASP, 2 runs (1 to 6 atoms): 168 to 188 s each on 32 vCPUs (AMD EPYC).", "a perfect crystal, relaxed in r²SCAN+rVV10 in VASP, 2 runs (1 to 6 atoms): 73 to 269 s each on 32 vCPUs (AMD EPYC).", "a reference gas, relaxed in r²SCAN in VASP, with its vibrations, 4 runs (2 to 3 atoms): 197 to 478 s each on 16 vCPUs (AMD EPYC).", "a reference gas, relaxed in PBEsol in VASP, with its vibrations, 4 runs (2 to 3 atoms): 131 to 297 s each on 16 vCPUs (AMD EPYC, Intel Xeon).", "a reference gas, relaxed in RPBE in VASP, with its vibrations, 4 runs (2 to 3 atoms): 90 to 297 s each on 16 vCPUs (AMD EPYC, Intel Xeon).", "a reference gas, relaxed in r²SCAN+rVV10 in VASP, with its vibrations, 4 runs (2 to 3 atoms): 550 to 1,448 s each on 16 vCPUs (AMD EPYC).", "single points in r²SCAN and r²SCAN+rVV10 in VASP, with Bader charges by critic2, and r²SCAN's levels on the fine mesh, 3 runs (96 to 97 atoms): 2,081 to 4,316 s each on 32 vCPUs (AMD EPYC, Intel Xeon).", "a PBEsol single point in VASP, on the coarse mesh, 3 runs (96 to 97 atoms): 477 to 822 s each on 16 vCPUs (AMD EPYC).", "a RPBE single point in VASP, on the coarse mesh, 3 runs (96 to 97 atoms): 860 to 931 s each on 16 vCPUs (AMD EPYC, Intel Xeon).", "a search for forms and paths with the learned potential PET-MAD-S 1.6, which only proposes structures (97 atoms): 3,462 s on 8 vCPUs (AMD EPYC).", "a search for forms and paths with the learned potential PET-OMAD-S 1.0, which only proposes structures (97 atoms): 1,965 s on 8 vCPUs (Intel Xeon).", "the choice of the next runs, with any further paths from the learned potential PET-MAD-S 1.6, 23 runs: 4 to 502 s each on 4 vCPUs (AMD EPYC, Intel Xeon).", "a r²SCAN single point in VASP, to screen a proposed structure, 114 runs (97 atoms): 431 to 1,949 s each on 16 vCPUs (AMD EPYC, Intel Xeon).", "a r²SCAN relaxation in VASP, with the guest's force constants (97 atoms): 3,945 s on 32 vCPUs (AMD EPYC).", "a r²SCAN search for a saddle in VASP, with the guest's force constants and a descent to its ends, 10 runs (97 atoms): 757 to 6,620 s each on 32 vCPUs (AMD EPYC, Intel Xeon).", "a r²SCAN search for a saddle in VASP, from an elastic band, with the guest's force constants and a descent to its ends, 7 runs (97 atoms): 3,354 to 19,438 s each on 32 vCPUs (AMD EPYC).", "PBEsol single points in VASP, with and without spin, 2 runs (97 atoms): 1,379 to 1,409 s each on 16 vCPUs (AMD EPYC)."]}